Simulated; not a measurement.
{"film": "amorphous In–Al–Zn oxide (In:Al:Zn = 3:1:2)", "defect": "one added H", "series": "Added H atoms in amorphous In–Al–Zn oxide (In:Al:Zn = 3:1:2), from site to site", "method": "Plane-wave PAW DFT in our DFT code, at the one k-point (¼, ¼, ¼) and at the film's own fixed lattice. r²SCAN found the structures, with the middle of a smooth cutoff at 330 eV in the searches and then at 540 eV. HSE06, DD-PBE0 and HISS are single points at those structures, at 510 eV. DD-PBE0 has 1/ε∞ = 0.274 of exact exchange, by the film's calculated ε∞, and HISS is a double range-separated hybrid. An even number of electrons was relaxed without spin, and then tested for a lower magnetic state in r²SCAN, but in the hybrids only at saddles with a narrow gap. \"HSE06, relaxed\" is no single point, but has each structure converged again in HSE06. At each charge DFT relaxed starting structures about the site, and for a full shell that stayed there a learned potential proposed more. The lowest form at the site was taken, which needn't be the lowest in the cell. Where hops were searched, it then settled, step by step, into any lower minimum that it reaches with its electrons kept, either over less than 0.2 eV or, if that minimum is no hop away, by a way no higher than its lowest hop. Values are for the settled form unless they say otherwise. H was searched throughout one sphere, of radius 3.5 Å about an O, so its forms lie at different places. At +1 it's a hydroxyl. At −1 it was searched as H⁻ on metal, and separately as a hydroxyl beside two electrons that metals trap within 4.2 Å of the H, and a level takes the lower of those in each method unless it says otherwise. That second search mostly began by drawing two metals together as the O between them made way, or by making room for a lone pair on any Sn, Sb or Ge. It had no learned potential, hops or settling, so how fast its form arises is unknown, and charge 0 wasn't started from it. A formation energy has the Fermi level at the conduction edge, counts O from ½O₂ and H from ½H₂ at rest, and has Kumagai and Oba's correction for a charge's images. A level (q/q′) is the Fermi level at which those charges tie. Levels are counted from the same method's conduction edge in the perfect cell, with its atoms at rest, so a negative one is in the gap and a positive one in the band. That edge is at Γ, from a 2×2×2 mesh. Electrons that spread over more than a quarter of the atoms are the band's, and give no value. Atoms' shares and charges, lengths and harmonic wavenumbers are r²SCAN's. A free energy adds the ideal gas and three modes for each atom that comes or goes, and no other change in the film's vibrations or edges. To see whether the glass itself had relaxed, each full shell's form was undone, with any missing O put back in the best of up to 25 holes. A form one hop away wasn't, and may include such a gain. It's the end of one of the lowest few hops, and others may end lower. A metal counts as bonded to O and to H within 2.65 and 2.45 Å for In, 2.35 and 2.2 Å for Al and 2.5 and 2.25 Å for Zn. A bond to O is broken or made if it passes that by 0.15 Å on both sides. Coordinates are in Å from the O, the vacant site, the H or the middle of two H.", "film's_making": "The film is modelled by 6 cubic and periodic cells of 154 atoms, with no surface and no hydrogen of their own. They're fully oxidised (In at +3, Al at +3, Zn at +2), so no cation dopes them, and they have no carriers. A learned potential cooled each from a melt, at 30 K/ps from 1,900 to 700 K, at no pressure. Its cations began mixed at random, and cells so small can't show whether they would separate. r²SCAN relaxed the cells to zero pressure, though a cube keeps a shear stress, mostly of 1 to 2 GPa, and aged them: it put a vacancy (neutral, and +2) or a proton at each O, or a hydride beside each metal atom, relaxed, undid that and relaxed again, and kept forms that were over 0.04 eV lower with no O–O or metal–metal bond. A wider search can still find lower ones. A sputtered or ALD film isn't made so, and its structure may differ.", "known_errors": "A random sample of defects was repeated, across some tens of amorphous oxides of In or Sn with various other cations. At the same structures, 34 r²SCAN levels differed in VASP by 0.03 eV, and 70 formation energies by 0.05 (root mean squares; 2 and 4% of the gap). From each method's conduction edge, 136 levels lay on average 0.53 eV higher in r²SCAN than in the RPA with G₀W₀'s edge, and 0.38 higher in HSE06 (20 and 14% of G₀W₀'s gap). DD-PBE0's and HISS's differed from the RPA's by 2 and 4% of it (root mean squares), though their gaps are 19 and 23% wider. None of those was a one-electron level, or that of a hydroxyl's own search. At 16 sites in ten oxides with other cations than In, Ga and Zn, about 50% more starts were added to r²SCAN's search for a hydroxyl at −1. Fourteen kept their energy within 0.05 eV. One came out 0.09 eV higher, and one 0.74 lower, which lowers its level by about a third of r²SCAN's gap. The following tests are of the same methods in amorphous In–Ga–Zn oxides. At 34 sites r²SCAN's search was repeated with twice the effort and another seed. Of their 60 forms, 49 kept their energy within 0.05 eV. Seven came out lower, by up to 0.4 eV (about 30% of r²SCAN's gap), and four higher, by up to 0.75. Forms in five compositions were relaxed again in cells eight times as large, in r²SCAN at the lower cutoff and with no new search. Some bare vacancies then gave their electrons to the band, and fell by 0.4 to 1.5 eV (30% of r²SCAN's gap or more), so the small cell can hold forms that a film wouldn't. They were all three neutral ones whose filled level lay within 0.3 eV of the conduction edge, three of 13 from there to 0.7, and seven of nine at +1 within 0.6, but none of 13 deeper forms. With electrons kept at the defect, 39 levels moved by 0.05 eV (root mean square; 4% of that gap), and 81 formation energies by 0.06, but 20 others, in which more than five atoms move over 0.5 Å, by 0.18 (15%). Those tests were made before the hydroxyl was searched at −1. With about twice the starts its energy stayed within 0.05 eV at 17 of 24 sites, fell at six, by up to 0.3 eV (about 25% of r²SCAN's gap), and rose at one, by 0.4. A site then also starts from the whole cell's other minima, which lowered about one in eight, by a median of 0.3 eV and up to 1.2. Others may be missed by as much. In cells eight times as large, 20 forms with two electrons trapped beside one H were relaxed again too. Five of the nine whose filled level lay over r²SCAN's conduction edge or within 0.3 eV of it gave them to the band, but none of 11 deeper ones. With their electrons kept, their levels moved by 0.05 eV (root mean square; 3% of r²SCAN's gap). With the hydroxyl, 13 r²SCAN levels differed in VASP by 0.02 eV (2% of the gap), and 11 lay on average 0.57 eV over the RPA's, HSE06's 0.36 over, DD-PBE0's 0.04 under and HISS's 0.06 over (19, 12, 1 and 2% of G₀W₀'s gap). The correction for images puts its whole charge at the H, which by a model of two point charges lowers its level by about 0.02 eV.", "lab_check": "Nothing that this method gives for defects in this film has been checked against measurements. Against six measured amorphous oxides with Sn or Mg, HSE06's gaps were on average 31% too narrow, and HISS's and DD-PBE0's 12 and 15% off (root mean squares). What follows is of the same method in oxides of In, Ga and Zn alone. We found no measured thermodynamic level or formation energy of this defect in an amorphous film, so those and their trends with composition are unchecked. r²SCAN and HSE06 make H a shallow donor in crystalline ZnO, In₂O₃ and β-Ga₂O₃, as H or muonium is observed to be, while DD-PBE0 and HISS put its (+1/−1) level 0.3 eV under β-Ga₂O₃'s conduction edge. In dense amorphous InGaZnO₄ each method makes the lowest H⁺ stabler than the lowest H⁻ up to the conduction edge, in all eight cells, and in HSE06 no neutral atom was stable at any of 58 sites, as measured carriers and muons imply. A hydroxyl beside two trapped electrons, which was searched after that check, is stabler than the cell's lowest H⁺ at the edge in one of them in DD-PBE0 and HISS, and in none in r²SCAN or HSE06. With no bar set, H⁻'s filled level there (at the 50 or so sites where it stood out from the valence band) was on average 27% shallower in HSE06 than a measured state that grows with H but may be OH's, and 3 to 6% deeper in HISS and DD-PBE0. Five of hydrogen's harmonic wavenumbers in crystalline ZnO and In₂O₃ were 5.3% from measured ones in r²SCAN (root mean square, with the stretches' anharmonicity taken out), which just misses our bar of 5%. HSE06's gap of amorphous InGaZnO₄ is 21% under measured ones, and DD-PBE0's and HISS's are 8 to 9% over.", "cell": {"atoms": "In33 Al11 Zn22 O88", "side_Å": 12.46, "film's_density_g/cm³": 5.88}, "site": "cell 4, site 103, an O that was chosen at random, apart from its cell's others", "cell's_gap_eV": {"r²SCAN": 1.28, "HSE06": 2.36, "DD-PBE0": 3.29, "HISS": 3.26, "HSE06, relaxed": 2.42}, "calculated_static_permittivity_in_the_correction": 13.8, "charges": [{"charge": "+1", "starting_structures": "54, of which 3 went to another place or bonding", "hydrogen_is": "a hydroxyl", "hydrogen": [{"nearest_O_Å": 0.993, "next_O_Å": 1.65, "between_those_O_Å": 2.63, "nearest_O's_metals": "Zn at 1.98 Å (4 O), In at 2.19 Å (6 O), In at 2.42 Å (6 O)", "Bader_charge_e": 0.61}], "from_the_chosen_site_Å": 3.19, "film's_change": {"furthest_move": "Zn by 1.16 Å", "move_over_0.5_Å": "2 Zn and 1 In", "bonds_broken": "1 In–O and 2 Zn–O", "bonds_made": "1 In–O and 2 Zn–O"}, "atoms_within_3.5_Å_xyz": "H 0.00 0.00 0.00; O 0.59 0.15 -0.79; O -0.90 -0.43 1.31; Zn -0.68 1.28 -1.80; In 0.93 0.01 2.31; Al -1.46 -2.03 0.80; O -0.99 -2.31 -0.85; In 1.16 -2.19 -1.02; Zn -2.34 0.79 1.22; O -2.32 1.48 -0.62; In 2.64 0.87 -0.60; O 1.46 -2.14 1.29; O 2.76 0.48 1.46; O 0.23 1.98 2.52; O 3.09 -1.33 -0.75; O -1.81 0.26 -2.95", "H's_wavenumbers_cm⁻¹": [3124, 1168, 969], "formation_energy_eV": {"r²SCAN": -0.99, "HSE06": -0.84, "DD-PBE0": -0.45, "HISS": -0.48, "HSE06, relaxed": -0.8}, "of_which_the_images'_correction_in_r²SCAN_eV": 0.08}, {"charge": "0", "searched_without": "any start from the hydroxyl beside trapped electrons, which with one electron may be a form too, and the lowest", "starting_structures": "2, of which 1 trapped their charge elsewhere in the film and 1 gave electrons to the conduction band", "no_form": "r²SCAN found none here, and the hybrids weren't tried."}, {"charge": "−1", "searched_as": "H⁻ on metal", "starting_structures": "45, of which 4 went to another place or bonding and 10 gave electrons to the conduction band", "hydrogen_is": "H on metal", "hydrogen": [{"nearest_O_Å": 2.632, "its_metals": "Zn at 1.70 Å (3 O), In at 1.86 Å (5 O), In at 2.45 Å (5 O)", "Bader_charge_e": -0.45}], "from_the_chosen_site_Å": 2.82, "film's_change": {"furthest_move": "O by 2.51 Å", "move_over_0.5_Å": "1 O, 1 Al and 1 Zn", "bonds_broken": "2 In–O, 1 Al–O and 1 Zn–O", "bonds_made": "2 In–O, 1 Al–O and 2 Zn–O"}, "atoms_within_3.5_Å_xyz": "H 0.00 0.00 0.00; Zn 1.05 -0.78 1.08; In -1.77 -0.54 0.24; In 0.09 0.26 -2.43; O 2.26 -1.31 -0.31; O -1.83 -0.47 -2.05; O -0.33 2.17 -1.74; O -2.29 1.40 0.83; O 1.62 0.51 2.35; O -1.06 -0.88 2.55; O -0.95 -2.76 -0.35; Zn -0.82 2.62 1.22; Zn 1.13 -2.79 -0.82; O 0.51 -1.90 -2.52; O 0.93 3.11 0.52; Zn 2.37 1.99 1.26; O 2.29 0.29 -2.50; O 1.36 -2.59 1.80; Al 3.31 -0.17 -1.10", "H's_wavenumbers_cm⁻¹": [1482, 1080, 638], "formation_energy_eV": {"r²SCAN": 1.04, "HSE06": 0.91, "DD-PBE0": 0.5, "HISS": 0.49}, "of_which_the_images'_correction_in_r²SCAN_eV": 0.08, "to_add_for_a_free_energy_eV": {"for its H, against 0.05 bar of H₂": {"100 °C": 0.31}}}, {"charge": "−1", "searched_as": "a hydroxyl beside two trapped electrons", "starting_structures": "97, of which 50 gave electrons to the conduction band, 11 went to another place or bonding and 3 trapped their charge elsewhere in the film", "hydrogen_is": "a hydroxyl", "hydrogen": [{"nearest_O_Å": 0.973, "next_O_Å": 2.43, "between_those_O_Å": 3.2, "nearest_O's_metals": "In at 2.14 Å (6 O), Zn at 2.15 Å (4 O), In at 2.39 Å (4 O)", "Bader_charge_e": 0.58}], "trapped_electrons": {"of_the_highest_filled_level": "In with 4 O has 21% (and gains 0.76 e), Zn with 4 O has 17% (and gains 0.33 e)", "closest_of_those_metals": "In–Zn at 2.54 Å, against 3.01 in the perfect film"}, "from_the_chosen_site_Å": 1.17, "film's_change": {"furthest_move": "O by 2.62 Å", "move_over_0.5_Å": "3 O, 1 Al and 1 Zn", "bonds_broken": "3 In–O, 2 Al–O and 1 Zn–O", "bonds_made": "3 In–O, 2 Al–O and 2 Zn–O"}, "atoms_within_3.5_Å_xyz": "H 0.00 0.00 0.00; O 0.00 0.50 -0.83; O 1.36 -1.78 0.95; O -1.31 -0.39 2.14; Zn 1.57 1.94 -0.58; In 0.80 -1.43 -2.00; O 1.64 1.52 1.31; In -1.57 1.96 -0.77; In -0.16 1.34 2.57; In -0.30 -2.20 2.13; O -1.19 -1.99 -2.07; O -1.49 2.49 1.39; In 2.46 -0.31 2.06; O 0.28 3.39 -0.72", "H's_wavenumbers_cm⁻¹": [3624, 886, 720], "trapped_electrons'_Kohn–Sham_level_eV": {"r²SCAN": -0.56, "HSE06": -1.18, "DD-PBE0": -2.02, "HISS": -1.73, "HSE06, relaxed": -1.23}, "formation_energy_eV": {"r²SCAN": 0.56, "HSE06": 0.25, "DD-PBE0": -0.14, "HISS": -0.03, "HSE06, relaxed": 0.25}, "of_which_the_images'_correction_in_r²SCAN_eV": 0.05, "relaxed_at_+1,_in_r²SCAN_at_the_lower_cutoff": {"over_the_form_given_at_+1_eV": 1.52, "film's_furthest_atom_from_its_first_place_Å": 1.76}}], "level_(+1/−1)_from_the_conduction_edge_eV": {"r²SCAN": 0.77, "HSE06": 0.55, "DD-PBE0": 0.15, "HISS": 0.22, "HSE06, relaxed": 0.52}, "that_level_with_each_form_at_−1_eV": {"searched as H⁻ on metal": {"r²SCAN": 1.01, "HSE06": 0.88, "DD-PBE0": 0.48, "HISS": 0.49}, "searched as a hydroxyl beside two trapped electrons": {"r²SCAN": 0.77, "HSE06": 0.55, "DD-PBE0": 0.15, "HISS": 0.22, "HSE06, relaxed": 0.52}}, "stable_charge_at_the_conduction_edge,_before_any_hop": {"r²SCAN": "+1", "HSE06": "+1", "DD-PBE0": "+1", "HISS": "+1", "HSE06, relaxed": "+1"}, "those_methods_agree_on_it": true, "notes": ["At charge +1, the film doesn't go back once the defect is undone, but in r²SCAN stays 0.06 eV over where it began.", "In the first form at −1, relaxing in HSE06 led to another structure, with a move of 0.8 Å, so that has no value.", "In the first form at −1, the film doesn't go back once the defect is undone, but in r²SCAN stays 0.97 eV over where it began.", "In the second form at −1, the film doesn't go back once the defect is undone, but in r²SCAN stays 1.07 eV over where it began."], "note_on_the_runs": "A run of rough relaxations has up to four, with the time of all and the steps of the longest.", "run_times": ["rough r²SCAN relaxations of a search, in our DFT code, 59 runs (154 to 155 atoms): 91 to 3,580 s each on 4 vCPUs (AMD EPYC, AMD EPYC 9755, Intel Xeon).", "relaxations with a learned potential, and not DFT, 2 runs (155 atoms): 6 to 7 s each on one shared H100.", "r²SCAN relaxation and single point, in our DFT code, 7 runs (154 to 155 atoms): 147 to 239 s each on 8 vCPUs (AMD EPYC, AMD EPYC 9755).", "single points in HSE06, DD-PBE0, HISS, with the search for lower states, in our DFT code, 4 runs (154 to 155 atoms): 35 to 37 s each on one H100.", "HSE06 relaxation and single point, in our DFT code, 4 runs (154 to 155 atoms): 19 to 23 s each on one H100.", "r²SCAN force constants by finite differences, in our DFT code, 3 runs (155 atoms): 178 to 444 s each on 8 vCPUs (AMD EPYC, AMD EPYC 9755).", "the molecule H₂ in each method, in our DFT code (2 atoms): 158 s on 8 vCPUs (AMD EPYC).", "single points in r²SCAN, HSE06, DD-PBE0, HISS, with the search for lower states, in our DFT code (154 atoms): 97 s on one H100.", "single points in HSE06, with the search for lower states, in our DFT code (154 atoms): 32 s on one H100."]}